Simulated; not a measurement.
{"formula": "AgHg2AlTe4", "space_group": "I-42m", "property": "point defect", "of": {"defect": "Hg on Al's site"}, "method": {"name": "HSE06 supercell at one k-point, with the atoms held where r²SCAN+rVV10 left them after a search in PBEsol, and corrected for its size", "program": "VASP 6.6.1, with our DFT code for the band gap and the permittivities, and pydefect 0.10.1 for the correction", "known_error": "This sort of defect wasn't checked systematically, but donors' levels deeper than 0.1 eV were 0.3 eV from measured ones on average, and anion vacancies' 0.5 eV."}, "notes": ["Charges from +3 to −1 were calculated, in a supercell of 48 atoms whose images lie 11.9 Å apart. There, at one mean-value k-point, away from Γ, VASP relaxed 14 defect structures with PBEsol, and then, with r²SCAN+rVV10, the best at each charge that the defect held. A relaxation stops, often at its first step in the second functional, once it is predicted to gain under 4 meV more in the first or 8 meV in the second, and that gain is counted. One that runs out of steps may have up to 50 meV left. The size correction (after Kumagai and Oba) uses a static permittivity of 14.5 to 18.3 by axis.", "This Hg has no valence electron left to give once the defect's charge is −1, so at +1 the further holes are on the host's atoms. Only the nearest neighbours are listed, so longer bonds may be left out.", "The remaining notes are on the crystal's structure and ground state.", "The ground state's two gaps alone don't show whether spin–orbit coupling has inverted the bands.", "r²SCAN+rVV10 puts Cu's and Ag's filled d levels too high, so such a compound's gap is typically 0.6 to 1.1 eV too narrow, and can close.", "With spin–orbit coupling a gap in r²SCAN+rVV10 is usually too narrow, unless the bands are inverted, so it needn't be nearer the real one than the gap without."], "caution": "Some of these results are doubtful; see the notes after them.", "structure": {"cell": {"a": 6.433, "c": 12.531}, "sites": [["Ag", "2a", 0, 0, 0], ["Hg", "4d", 0, 0.5, 0.25], ["Al", "2b", 0, 0, 0.5], ["Te", "8i", 0.2401, 0.2401, 0.3834]], "relaxed_in": "r²SCAN+rVV10", "starting_structure": "a calculated one from the Alexandria database"}, "values": {"host_band_gap_eV": 0.97, "stable_charges": [0, -1], "transition_levels": [{"charges": "0/-1", "above_valence_band_eV": null, "below_conduction_band_eV": null}]}, "ground_state": {"method": "r²SCAN+rVV10", "program": "our DFT code", "energy_above_hull_meV_per_atom": 2, "magnetic_order": "none"}, "notes_on_the_results": {"notes": ["VASP then ran HSE06 on four of the defect's structures and on the perfect cell, with the atoms held. Those are the states that were stable in r²SCAN or might become so, and the hybrid hasn't tested any other charge. The valence-band top is the perfect cell's highest level, moved by r²SCAN's step from its k-point to the true top, and the gap of 1.0 eV is HSE06's by our DFT code. These values leave out spin–orbit coupling, which narrows the ground state's gap by 0.21 eV.", "A carrier is widely spread in the hybrid. In so small a cell its exchange with itself and the size correction then make its level too deep, so that isn't settled. In our tests such acceptors came out 0.15 to 0.35 eV deeper than measured.", "A charge of +1 isn't counted, since its last carriers are probably the band's own, which only so small a cell holds near the defect.", "As the Fermi level rises through the gap, the defect's charge seems to go from +1 to 0, then −1. (+1/0) isn't settled, and came out 0.02 eV above the valence-band top and 0.95 eV below the conduction-band bottom. (0/−1) isn't settled, and came out 0.21 eV above the valence-band top and 0.76 eV below the conduction-band bottom.", "Counting from the valence-band top, the study from r²SCAN+rVV10's energies, in the same gap, has (0/−1) at 0.13 eV.", "At a charge of −1, it has 4 Te at 2.80 Å, where Al had 4 Te at 2.63 Å. At a charge of 0, with one unpaired electron and 40% of the atoms' spin on six Te, it has 4 Te at 2.79 to 2.82 Å, where Al had 4 Te at 2.63 Å. At a charge of +1, it has 4 Te at 2.75 to 2.82 Å, where Al had 4 Te at 2.63 Å.", "At a charge of +1 and 0 a carrier has a wide orbital, which in so small a cell gains up to 0.08 eV too much by exchange with itself, so it may be bound that much less."]}, "run_times": {"this_property": ["Our DFT code, r²SCAN single point, 2 runs (8 atoms): 5 s (32 k-points) and 15 s (147 k-points) on 4 vCPUs (AMD EPYC).", "Our DFT code, r²SCAN single point with band energies, 3 runs (8 atoms): from 11 s (75 k-points, bands at 4 k-points) to 24 s (5×5×5 k-mesh, bands at 61 k-points) on 4 vCPUs (AMD EPYC), summing to 50 s.", "Our DFT code, HSE06 single point with band energies (8 atoms, 75 k-points, bands at 2 k-points): 68 s on 16 vCPUs (AMD EPYC).", "Our DFT code, HSE06 single point (8 atoms, 75 k-points): 53 s on 16 vCPUs (AMD EPYC).", "Our DFT code, r²SCAN DFPT Γ-point phonons, permittivity and Born charges with their ground state (8 atoms, 147 k-points, further k-points of its own for the field's response): 84 s on 16 vCPUs (AMD EPYC).", "pydefect, finite-size charge corrections, 20 runs: 2 to 4 s each on 4 vCPUs (AMD EPYC), summing to 47 s.", "Its runs, timed or not, include those on the perfect crystal, and the semilocal search for the defect's structures."]}}